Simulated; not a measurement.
{"material": "amorphous Hf₇₁Si₂₉ oxide", "family": "amorphous high-κ oxides", "design": {"base": "Hf", "second": "Si", "second_percent": 29, "third": null, "third_percent": 0, "fourth": null, "fourth_percent": 0, "nitrogen": 0}, "nominal_atomic_percent": {"Hf": 23.67, "O": 66.67, "Si": 9.67}, "method": "One cell of this glass, which learned potentials quenched from the melt and DFT then relaxed. One cell's values scatter about the glass's. Springs kept the hot anions from pairing. So fast a quench leaves more disorder than a real glass has, and the composition may really crystallise or unmix. VASP then calculated the cells in r²SCAN+rVV10 at one k-point, without spin. A cell counts as relaxed if no force is over 0.15 eV/Å. A learned potential proposes how the ions follow a strain or a field, and directions in which it slides are pinned. That can leave one cell's modulus a fifth too high. The moduli are Voigt's averages, an upper bound. Neighbours are counted within 1.32 times the cation's usual distance to its three nearest anions, and their means are over the cations. The mean bond length averages each kind of bond's median. The formation energy is from the elements' crystals and molecules, whose runs had their own cutoff and k-meshes, with no correction. The electrons' responses are plain r²SCAN's. The spectrum is of independent electrons on a finer mesh, with the empty bands raised by HSE06's shift. Tauc's line is fitted where α is 30,000 to 200,000 per cm, and no gap is given where it ends well below the cells' lowest transitions. The index is at 633 nm, from ε∞ in a finite field, with that spectrum's dispersion.", "check_against_measurements": {"summary": "Against measurements on dense films and bulk glasses of oxides and oxynitrides, this method's mean error, and its root-mean-square error in a change, were: density 1% low and 5% (45 cases); Young's modulus 18% low and 21% (29 cases); index 1% high and 3% (34 cases); dielectric constant κ 3% low and 37% (76 cases); Tauc gap 13% low and 23% (31 cases, and 1 with no value). Over amorphous materials of all sorts, they were 1% high and 2% for 50 bond lengths, and 1% high and 13% for 53 coordination numbers. No formation energy or thermal conductivity was compared.", "properties": {"density": {"bar": "met", "least_change_taken_as_resolved": "12%"}, "Young's modulus": {"bar": "missed, with an error in a change of 21% (23% among films), against a bar of 11% and 64% for predicting no change", "least_change_taken_as_resolved": "26%"}, "refractive index": {"bar": "missed, with an error in a change of 4.1% among films, against a bar of 3.5% and 19% for predicting no change", "least_change_taken_as_resolved": "7%"}, "dielectric constant κ": {"bar": "missed, with an error in a change of 37% (45% among films), against a bar of 15% and 90% for predicting no change", "least_change_taken_as_resolved": "57%"}, "Tauc gap": {"bar": "missed, with an error in a change of 23%, against a bar of 9% and 39% for predicting no change", "least_change_taken_as_resolved": "26%"}, "mean bond length": {"bar": "missed, with an error in a change of 2.7% among films, against a bar of 2% and 22% for predicting no change", "least_change_taken_as_resolved": "4%"}, "mean coordination number": {"bar": "missed, with an error in a change of 13% (15% among films), against a bar of 10% and 69% for predicting no change", "least_change_taken_as_resolved": "17%"}}}, "atoms_in_the_cell": {"Hf": 24, "O": 68, "Si": 10}, "density_g_per_cm3": 7.269, "youngs_modulus_gpa": 130.554, "mean_coordination": 5.706, "mean_bond_length_angstrom": 2.018, "formation_energy_ev_per_atom": -3.474, "static_dielectric_constant": 12.852, "refractive_index": 1.917, "tauc_gap_ev": 5.68, "bulk_modulus_gpa": 100.023, "shear_modulus_gpa": 50.9, "electronic_dielectric_constant": 3.586, "hse06_gap_between_levels_at_gamma_ev": 5.672, "failures": [], "structure_from_the_learned_potential": {"cubic_cell_side_angstrom": 10.947, "positions_angstrom": {"Hf": [[0.884, 4.67, 6.028], [7.981, 4.724, 0.159], [2.095, 3.426, 9.681], [9.763, 3.12, 7.805], [0.978, 1.442, 1.308], [9.839, 6.492, 2.31], [6.377, 2.914, 5.818], [6.145, 1.639, 9.241], [1.195, 9.645, 7.239], [5.966, 6.748, 5.013], [2.657, 6.3, 3.115], [3.47, 1.354, 3.826], [10.945, 6.221, 8.612], [3.851, 5.613, 7.004], [5.802, 4.083, 2.863], [3.908, 8.965, 5.018], [7.719, 5.567, 7.933], [5.109, 5.174, 9.983], [10.805, 1.214, 4.756], [8.119, 8.112, 10.355], [0.376, 8.876, 10.481], [6.182, 7.347, 1.937], [5.033, 8.956, 8.327], [3.125, 0.172, 9.417]], "O": [[3.13, 1.782, 1.809], [7.551, 7.057, 6.292], [4.063, 9.493, 10.321], [2.081, 8.952, 5.656], [7.637, 0.895, 10.211], [5.581, 2.548, 1.634], [5.71, 5.47, 8.018], [9.411, 9.886, 10.161], [1.751, 6.033, 7.257], [1.388, 5.498, 4.383], [9.654, 1.444, 8.805], [7.895, 3.674, 1.895], [0.534, 8.134, 8.41], [3.928, 10.476, 3.745], [1.343, 1.433, 3.481], [1.234, 10.351, 9.33], [8.171, 10.108, 4.631], [2.049, 7.931, 10.911], [5.012, 2.549, 7.316], [3.818, 6.872, 4.696], [3.152, 9.902, 7.762], [5.388, 4.894, 5.625], [10.132, 7.229, 10.345], [8.023, 9.666, 7.108], [5.684, 9.727, 6.028], [7.22, 6.191, 9.84], [4.365, 7.134, 9.709], [4.189, 7.468, 1.388], [1.141, 3.452, 0.785], [9.88, 8.45, 5.882], [6.78, 8.589, 9.005], [10.697, 8.347, 1.63], [4.603, 1.39, 10.51], [5.965, 5.333, 0.962], [1.971, 8.31, 3.103], [6.526, 3.606, 9.901], [4.622, 7.569, 6.83], [1.191, 10.351, 1.441], [9.137, 4.601, 9.218], [10.694, 9.917, 3.731], [5.245, 0.053, 8.51], [10.711, 2.85, 5.921], [7.145, 1.071, 6.136], [6.928, 8.76, 0.825], [0.972, 5.96, 1.829], [6.691, 5.911, 3.397], [7.484, 3.527, 4.279], [3.019, 1.294, 5.784], [1.979, 1.526, 10.525], [2.849, 3.819, 6.285], [8.995, 7.793, 3.576], [10.078, 5.307, 6.932], [3.781, 3.775, 0.058], [10.139, 1.175, 0.445], [2.761, 1.947, 8.284], [0.081, 0.084, 6.344], [7.811, 3.639, 7.154], [1.155, 5.343, 10.144], [3.963, 4.841, 2.824], [8.183, 6.605, 1.194], [5.685, 8.25, 3.705], [9.934, 4.874, 0.805], [0.661, 3.71, 8.279], [5.049, 2.538, 4.272], [9.564, 2.129, 3.444], [3.5, 4.625, 8.753], [9.659, 4.868, 3.511], [9.002, 7.322, 8.206]], "Si": [[3.636, 8.016, 10.901], [8.624, 8.185, 6.895], [9.419, 9.072, 4.412], [0.785, 9.215, 2.539], [7.161, 10.425, 5.934], [4.247, 2.4, 0.811], [8.778, 3.535, 3.275], [9.241, 0.604, 10.162], [0.578, 4.941, 0.656], [3.424, 2.387, 6.876]]}}, "structure_relaxed_by_dft": {"cubic_cell_side_angstrom": 10.889, "positions_angstrom": {"Hf": [[0.779, 4.857, 5.909], [7.988, 4.614, 0.191], [2.089, 3.401, 9.608], [9.726, 3.095, 7.719], [0.969, 1.389, 1.174], [9.821, 6.436, 2.396], [6.233, 3.008, 5.792], [6.197, 1.598, 8.872], [0.994, 9.528, 7.197], [5.981, 6.942, 4.952], [2.713, 6.484, 3.048], [3.478, 1.295, 3.635], [10.886, 6.089, 8.652], [3.834, 5.528, 6.989], [5.73, 4.085, 2.835], [3.623, 9.019, 5.429], [7.696, 5.526, 7.908], [5.124, 5.063, 9.956], [0.168, 1.301, 4.783], [8.156, 7.987, 10.309], [0.413, 8.801, 10.443], [6.253, 7.318, 1.914], [5.047, 8.813, 8.348], [3.125, 0.204, 9.173]], "O": [[3.242, 1.501, 1.605], [7.524, 7.087, 6.341], [3.97, 9.425, 10.169], [1.732, 8.719, 5.596], [7.578, 0.819, 9.962], [5.586, 2.507, 1.6], [5.69, 5.424, 7.982], [9.402, 9.795, 10.067], [1.702, 6.005, 7.271], [1.426, 5.815, 4.394], [9.668, 1.395, 8.681], [7.939, 3.606, 1.936], [0.521, 8.025, 8.44], [3.935, 10.403, 4.052], [1.404, 1.34, 3.205], [1.292, 10.228, 9.212], [8.136, 10.112, 4.783], [2.053, 7.821, 0.036], [4.727, 2.458, 7.065], [3.955, 7.191, 4.516], [3.088, 9.882, 7.394], [5.353, 4.927, 5.582], [10.126, 7.11, 10.375], [8.088, 9.698, 7.264], [5.772, 9.464, 6.146], [7.204, 6.09, 9.835], [4.383, 7.041, 9.735], [4.216, 7.505, 1.441], [1.192, 3.396, 0.811], [9.875, 8.483, 6.005], [6.788, 8.408, 8.911], [10.543, 8.283, 1.638], [4.615, 1.464, 10.187], [5.974, 5.232, 0.978], [1.93, 8.408, 3.004], [6.513, 3.503, 9.803], [4.415, 7.49, 6.886], [1.045, 10.236, 1.257], [9.099, 4.537, 9.197], [10.623, 9.944, 3.723], [5.168, 10.857, 8.397], [10.773, 2.932, 5.916], [6.939, 1.072, 6.468], [6.925, 8.716, 0.734], [1.001, 5.926, 1.889], [6.633, 5.854, 3.428], [7.438, 3.389, 4.282], [2.502, 1.48, 5.476], [1.983, 1.484, 10.35], [2.7, 3.915, 6.147], [9.077, 7.752, 3.716], [9.91, 5.301, 6.912], [3.768, 3.73, 0.083], [10.02, 1.204, 0.377], [2.515, 1.927, 8.062], [10.883, 0.114, 6.309], [7.712, 3.565, 7.169], [1.249, 5.313, 10.164], [3.922, 4.904, 2.829], [8.18, 6.535, 1.239], [6.157, 8.32, 3.591], [9.933, 4.819, 0.854], [0.588, 3.818, 8.32], [4.934, 2.538, 4.241], [9.647, 2.089, 3.553], [3.523, 4.508, 8.688], [9.655, 4.795, 3.627], [8.986, 7.26, 8.263]], "Si": [[3.631, 7.966, 10.874], [8.589, 8.181, 6.997], [9.402, 9.102, 4.508], [0.673, 9.218, 2.492], [7.142, 10.383, 6.105], [4.32, 2.303, 0.678], [8.782, 3.445, 3.337], [9.188, 0.564, 10.023], [0.637, 4.899, 0.716], [3.132, 2.417, 6.65]]}}, "run_times": ["melt and quench on the learned potential PET-MAD-S 1.6 (with VASP's single points, to correct its pressure), 3 runs (102 atoms): 4,100 to 6,893 s each on 4 vCPUs (AMD EPYC, Intel Xeon).", "r²SCAN+rVV10 relaxation in VASP, 6 runs (99 to 102 atoms): 292 to 1,694 s each on 16 vCPUs (AMD EPYC, Intel Xeon).", "r²SCAN response to a field in VASP, 4 runs (99 to 102 atoms): 719 to 2,144 s each on 16 vCPUs (AMD EPYC, Intel Xeon).", "r²SCAN+rVV10 force constants in VASP, 4 runs (99 to 102 atoms): 513 to 877 s each on 16 vCPUs (AMD EPYC, Intel Xeon).", "r²SCAN+rVV10 elastic constants in VASP, 6 runs (99 to 102 atoms): 1,227 to 1,887 s each on 16 vCPUs (AMD EPYC).", "HSE06 levels in VASP, 4 runs (99 to 102 atoms): 152 to 370 s each on 16 vCPUs (AMD EPYC, Intel Xeon).", "r²SCAN optical spectrum in VASP, 4 runs (99 to 102 atoms): 516 to 680 s each on 16 vCPUs (AMD EPYC, Intel Xeon).", "melt and quench on the learned potential PET-MAD-S 1.6, 3 runs (99 to 102 atoms): 7,546 to 7,754 s each on 4 vCPUs (AMD EPYC).", "r²SCAN response to a field in VASP (again, by damped steps, as the Born charges had missed their sum rule) (102 atoms): 1,377 s on 16 vCPUs (Intel Xeon)."]}